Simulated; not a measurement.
{"material": "amorphous Hf₉₂La₈ oxide", "family": "amorphous high-κ oxides", "design": {"base": "Hf", "second": "La", "second_percent": 8, "third": null, "third_percent": 0, "fourth": null, "fourth_percent": 0, "nitrogen": 0}, "nominal_atomic_percent": {"Hf": 31.08, "La": 2.7, "O": 66.22}, "method": "One cell of this glass, which learned potentials quenched from the melt and DFT then relaxed. One cell's values scatter about the glass's. Springs kept the hot anions from pairing. So fast a quench leaves more disorder than a real glass has, and the composition may really crystallise or unmix. VASP then calculated the cells in r²SCAN+rVV10 at one k-point, without spin. A cell counts as relaxed if no force is over 0.15 eV/Å. A learned potential proposes how the ions follow a strain or a field, and directions in which it slides are pinned. That can leave one cell's modulus a fifth too high. The moduli are Voigt's averages, an upper bound. Neighbours are counted within 1.32 times the cation's usual distance to its three nearest anions, and their means are over the cations. The mean bond length averages each kind of bond's median. The formation energy is from the elements' crystals and molecules, whose runs had their own cutoff and k-meshes, with no correction. The electrons' responses are plain r²SCAN's. The spectrum is of independent electrons on a finer mesh, with the empty bands raised by HSE06's shift. Tauc's line is fitted where α is 30,000 to 200,000 per cm, and no gap is given where it ends well below the cells' lowest transitions. The index is at 633 nm, from ε∞ in a finite field, with that spectrum's dispersion.", "check_against_measurements": {"summary": "Against measurements on dense films and bulk glasses of oxides and oxynitrides, this method's mean error, and its root-mean-square error in a change, were: density 1% low and 5% (45 cases); Young's modulus 18% low and 21% (29 cases); index 1% high and 3% (34 cases); dielectric constant κ 3% low and 37% (76 cases); Tauc gap 13% low and 23% (31 cases, and 1 with no value). Over amorphous materials of all sorts, they were 1% high and 2% for 50 bond lengths, and 1% high and 13% for 53 coordination numbers. No formation energy or thermal conductivity was compared.", "properties": {"density": {"bar": "met", "least_change_taken_as_resolved": "12%"}, "Young's modulus": {"bar": "missed, with an error in a change of 21% (23% among films), against a bar of 11% and 64% for predicting no change", "least_change_taken_as_resolved": "26%"}, "refractive index": {"bar": "missed, with an error in a change of 4.1% among films, against a bar of 3.5% and 19% for predicting no change", "least_change_taken_as_resolved": "7%"}, "dielectric constant κ": {"bar": "missed, with an error in a change of 37% (45% among films), against a bar of 15% and 90% for predicting no change", "least_change_taken_as_resolved": "57%"}, "Tauc gap": {"bar": "missed, with an error in a change of 23%, against a bar of 9% and 39% for predicting no change", "least_change_taken_as_resolved": "26%"}, "mean bond length": {"bar": "missed, with an error in a change of 2.7% among films, against a bar of 2% and 22% for predicting no change", "least_change_taken_as_resolved": "4%"}, "mean coordination number": {"bar": "missed, with an error in a change of 13% (15% among films), against a bar of 10% and 69% for predicting no change", "least_change_taken_as_resolved": "17%"}}}, "atoms_in_the_cell": {"Hf": 30, "La": 4, "O": 66}, "density_g_per_cm3": 9.254, "youngs_modulus_gpa": 168.614, "mean_coordination": 6.824, "mean_bond_length_angstrom": 2.177, "formation_energy_ev_per_atom": -3.772, "static_dielectric_constant": 19.303, "refractive_index": 2.102, "tauc_gap_ev": 5.371, "bulk_modulus_gpa": 130.565, "shear_modulus_gpa": 65.621, "electronic_dielectric_constant": 4.294, "hse06_gap_between_levels_at_gamma_ev": 5.345, "failures": [], "structure_from_the_learned_potential": {"cubic_cell_side_angstrom": 10.786, "positions_angstrom": {"Hf": [[2.311, 9.468, 4.33], [9.333, 2.002, 6.621], [4.689, 8.08, 7.118], [4.389, 7.72, 1.51], [7.457, 1.548, 0.836], [10.086, 0.424, 9.782], [1.35, 5.464, 1.057], [3.745, 6.054, 9.576], [8.843, 3.977, 9.356], [2.657, 0.604, 7.751], [7.729, 9.265, 1.691], [10.072, 7.591, 9.663], [10.762, 9.725, 6.653], [4.635, 9.916, 10.09], [2.671, 2.377, 10.54], [4.737, 0.909, 2.637], [2.175, 2.017, 4.661], [6.87, 10.725, 7.954], [10.027, 8.466, 3.866], [6.86, 7.281, 9.86], [5.728, 2.67, 9.002], [7.837, 3.491, 3.513], [0.144, 4.22, 4.452], [6.397, 5.159, 6.648], [8.97, 5.886, 1.374], [9.288, 6.623, 6.917], [6.721, 6.777, 3.923], [7.437, 10.236, 4.899], [10.544, 2.674, 1.473], [5.312, 2.121, 5.691]], "La": [[1.717, 9.788, 1.022], [1.263, 4.395, 7.655], [5.108, 4.279, 1.472], [3.043, 6.234, 4.502]], "O": [[5.412, 6.233, 0.109], [2.191, 4.148, 5.064], [1.886, 5.386, 9.788], [6.536, 8.699, 3.525], [6.8, 3.258, 10.655], [0.682, 2.508, 3.298], [6.355, 2.518, 2.451], [3.295, 6.625, 7.665], [6.509, 0.089, 1.884], [5.218, 3.671, 7.282], [7.996, 5.578, 10.438], [0.04, 9.385, 10.261], [4.106, 2.505, 3.942], [8.079, 5.045, 7.684], [10.178, 4.402, 0.413], [8.489, 7.867, 0.343], [8.803, 2.04, 2.353], [9.595, 4.461, 2.846], [3.22, 6.033, 1.101], [0.498, 2.58, 5.931], [10.204, 5.697, 8.717], [2.891, 8.164, 2.818], [1.702, 10.764, 5.855], [3.379, 1.798, 6.266], [6.475, 9.366, 6.441], [7.9, 6.093, 5.408], [4.958, 6.357, 2.974], [0.621, 9.546, 2.95], [7.226, 5.22, 2.519], [0.816, 8.387, 5.214], [9.207, 2.162, 10.565], [5.682, 0.458, 4.441], [10.2, 2.941, 8.245], [10.754, 6.906, 0.773], [1.125, 5.635, 3.123], [5.391, 6.593, 5.583], [5.214, 1.12, 7.689], [6.166, 0.691, 9.931], [0.689, 0.155, 8.181], [7.612, 2.583, 8.266], [3.56, 8.101, 10.366], [2.805, 0.398, 3.359], [3.698, 9.635, 8.037], [9.587, 0.234, 5.643], [9.024, 3.304, 5.13], [4.168, 2.024, 1.041], [4.111, 9.97, 1.331], [9.083, 8.512, 5.675], [8.782, 9.948, 3.331], [0.802, 1.223, 0.356], [6.362, 3.79, 4.987], [10.728, 5.603, 5.93], [4.19, 3.891, 9.914], [7.312, 1.148, 6.145], [3.635, 8.501, 5.45], [8.691, 7.325, 2.87], [2.27, 2.453, 8.597], [1.734, 3.5, 1.124], [8.626, 10.597, 0.416], [6.081, 8.589, 0.584], [6.023, 9.007, 8.849], [5.728, 6.443, 8.27], [10.747, 8.063, 7.789], [3.086, 0.428, 9.908], [8.872, 0.067, 8.196], [8.37, 7.668, 8.526]]}}, "structure_relaxed_by_dft": {"cubic_cell_side_angstrom": 10.772, "positions_angstrom": {"Hf": [[2.299, 9.468, 4.327], [9.317, 1.993, 6.623], [4.707, 8.085, 7.096], [4.382, 7.714, 1.525], [7.443, 1.554, 0.828], [10.083, 0.448, 9.754], [1.35, 5.466, 1.046], [3.741, 6.057, 9.562], [8.84, 3.974, 9.343], [2.667, 0.599, 7.742], [7.721, 9.268, 1.675], [10.058, 7.574, 9.647], [10.754, 9.706, 6.645], [4.64, 9.908, 10.088], [2.656, 2.36, 10.535], [4.737, 0.904, 2.636], [2.174, 2.022, 4.656], [6.872, 10.728, 7.951], [10.019, 8.424, 3.858], [6.847, 7.284, 9.848], [5.712, 2.667, 9.004], [7.818, 3.48, 3.511], [0.13, 4.21, 4.439], [6.377, 5.157, 6.64], [8.945, 5.872, 1.37], [9.274, 6.605, 6.912], [6.708, 6.766, 3.915], [7.447, 10.209, 4.903], [10.524, 2.672, 1.483], [5.307, 2.115, 5.684]], "La": [[1.708, 9.756, 1.014], [1.271, 4.39, 7.632], [5.077, 4.277, 1.479], [3.015, 6.251, 4.539]], "O": [[5.41, 6.227, 0.1], [2.186, 4.144, 5.048], [1.871, 5.41, 9.77], [6.529, 8.688, 3.53], [6.787, 3.273, 10.645], [0.685, 2.508, 3.294], [6.342, 2.503, 2.452], [3.295, 6.597, 7.635], [6.498, 0.086, 1.871], [5.221, 3.659, 7.284], [8.0, 5.584, 10.405], [0.029, 9.381, 10.221], [4.112, 2.51, 3.933], [8.062, 5.009, 7.668], [10.164, 4.404, 0.415], [8.471, 7.855, 0.34], [8.788, 2.033, 2.353], [9.574, 4.436, 2.833], [3.224, 6.018, 1.104], [0.5, 2.584, 5.926], [10.186, 5.673, 8.694], [2.878, 8.155, 2.818], [1.707, 10.748, 5.858], [3.382, 1.79, 6.253], [6.465, 9.35, 6.439], [7.88, 6.098, 5.411], [4.938, 6.343, 2.982], [0.618, 9.536, 2.955], [7.211, 5.204, 2.51], [0.825, 8.357, 5.204], [9.19, 2.17, 10.558], [5.691, 0.459, 4.434], [10.204, 2.909, 8.257], [10.74, 6.912, 0.769], [1.087, 5.646, 3.117], [5.379, 6.594, 5.573], [5.204, 1.114, 7.678], [6.162, 0.7, 9.92], [0.697, 0.156, 8.167], [7.602, 2.551, 8.261], [3.556, 8.09, 10.362], [2.806, 0.407, 3.358], [3.715, 9.621, 8.039], [9.586, 0.231, 5.627], [9.015, 3.289, 5.12], [4.177, 2.008, 1.019], [4.104, 9.956, 1.338], [9.076, 8.501, 5.662], [8.776, 9.914, 3.326], [0.801, 1.222, 0.356], [6.359, 3.786, 4.988], [10.709, 5.593, 5.914], [4.169, 3.895, 9.906], [7.308, 1.143, 6.141], [3.63, 8.51, 5.454], [8.664, 7.304, 2.863], [2.29, 2.45, 8.585], [1.726, 3.503, 1.124], [8.612, 10.59, 0.395], [6.068, 8.583, 0.588], [6.032, 9.006, 8.848], [5.719, 6.449, 8.254], [10.723, 8.037, 7.769], [3.073, 0.42, 9.901], [8.875, 0.085, 8.164], [8.357, 7.649, 8.506]]}}, "run_times": ["melt and quench on the learned potential PET-MAD-S 1.6 (with VASP's single points, to correct its pressure), 4 runs (98 to 101 atoms): 7,021 to 7,591 s each on 4 vCPUs (AMD EPYC).", "r²SCAN+rVV10 relaxation in VASP, 6 runs (98 to 101 atoms): 359 to 3,070 s each on 16 vCPUs (AMD EPYC, Intel Xeon).", "r²SCAN response to a field in VASP, 4 runs (98 to 101 atoms): 1,919 to 3,074 s each on 16 vCPUs (AMD EPYC).", "r²SCAN+rVV10 force constants in VASP, 4 runs (98 to 101 atoms): 711 to 1,307 s each on 16 vCPUs (AMD EPYC, Intel Xeon).", "r²SCAN+rVV10 elastic constants in VASP, 6 runs (98 to 101 atoms): 1,041 to 3,872 s each on 16 vCPUs (AMD EPYC).", "HSE06 levels in VASP, 4 runs (98 to 101 atoms): 255 to 615 s each on 16 vCPUs (AMD EPYC, Intel Xeon).", "r²SCAN optical spectrum in VASP, 4 runs (98 to 101 atoms): 659 to 1,080 s each on 16 vCPUs (AMD EPYC).", "melt and quench on the learned potential PET-MAD-S 1.6, 2 runs (100 atoms): 3,652 to 4,502 s each on 4 vCPUs (Intel Xeon)."]}